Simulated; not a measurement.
{"formula": "C17H17N3O4", "space_group": "P1", "property": "band gap", "method": {"name": "HSE06, without phonons or spin–orbit coupling, but for the values that name the coupling", "program": "dft", "known_error": ""}, "notes": ["Coordinates of k are in the reciprocal axes of the conventional cell."], "structure": {"cell": {"a": 6.607, "b": 7.234, "c": 8.837, "alpha": 113.17, "beta": 102.7, "gamma": 102.11}, "sites": [["C", "1a", 0, 0, 0], ["C", "1a", -0.0035, 0.6128, 0.21], ["C", "1a", 0.1625, 0.3839, 0.6761], ["C", "1a", 0.1888, 0.2319, 0.3684], ["C", "1a", 0.214, 0.6157, 0.8046], ["C", "1a", 0.2231, 0.0994, 0.0756], ["C", "1a", 0.2229, 0.6624, 0.261], ["C", "1a", 0.2929, 0.3561, 0.553], ["C", "1a", 0.2975, 0.8071, 0.4392], ["C", "1a", 0.322, 0.2191, 0.2591], ["C", "1a", 0.5166, 0.4609, 0.6213], ["C", "1a", 0.5235, 0.9276, 0.5612], ["C", "1a", 0.5499, 0.3304, 0.3353], ["C", "1a", 0.6453, 0.4498, 0.513], ["C", "1a", 0.817, 0.4702, 0.0414], ["C", "1a", 0.8681, 0.0124, 0.1065], ["C", "1a", 0.9599, 0.1222, 0.2855], ["H", "1a", -0.0129, 0.3133, 0.6033], ["H", "1a", 0.102, 0.6298, 0.8791], ["H", "1a", 0.1029, 0.2796, 0.8533], ["H", "1a", 0.1691, 0.1044, 0.6933], ["H", "1a", 0.1992, 0.7101, 0.7348], ["H", "1a", 0.3293, 0.0899, -0.0032], ["H", "1a", 0.3206, 0.6031, 0.1823], ["H", "1a", 0.3673, 0.3256, 0.8602], ["H", "1a", 0.3815, 0.6817, 0.8965], ["H", "1a", 0.596, 0.5548, 0.7617], ["H", "1a", 0.6461, 0.322, 0.2498], ["H", "1a", 0.681, 0.1619, 0.7968], ["H", "1a", 0.6918, 0.9331, 0.0469], ["H", "1a", 0.8194, 0.5398, 0.5706], ["H", "1a", 0.8026, 0.7394, 0.3634], ["H", "1a", 0.8531, 0.1218, 0.3623], ["H", "1a", 0.9242, 0.9124, 0.8588], ["O", "1a", 0.5313, 0.0396, 0.7221], ["O", "1a", 0.6266, 0.4738, 0.0339], ["O", "1a", 0.6861, 0.9275, 0.5155], ["O", "1a", 0.871, 0.3526, 0.9173], ["N", "1a", 0.1284, 0.8436, 0.4942], ["N", "1a", 0.2042, 0.2638, 0.7784], ["N", "1a", 0.9507, 0.7256, 0.3543]], "relaxed_in": "r²SCAN+rVV10", "starting_structure": "a measured one from the Crystallography Open Database"}, "values": {"band_gap_eV": 3.77, "gap_type": "indirect", "valence_top_at": "Γ", "conduction_bottom_at": "zone-boundary point k = (0, 0.5, −0.5)", "least_direct_gap_eV": 3.85, "least_direct_gap_at": "Γ", "band_gap_with_spin_orbit_eV": 3.78}, "ground_state": {"method": "r²SCAN+rVV10", "program": "dft", "energy_above_hull_meV_per_atom": 166, "band_gap_eV": 3.07, "magnetic_order": "none"}, "notes_on_the_results": {"notes": ["The gap with spin–orbit coupling is HSE06's, plus the 0.01 eV that the coupling adds to the gap in r²SCAN on this structure."]}, "run_times": {"this_property": ["HSE06 single point with band energies (41 atoms, 18 k-points, bands at 6 k-points): 16 s on 16 vCPUs (AMD EPYC).", "r²SCAN single point, 2 runs (41 atoms): 6 s (36 k-points) and 21 s (120 k-points) on 16 vCPUs.", "r²SCAN single point with band energies, 2 runs (41 atoms, 36 k-points): 8 s (bands at 30 k-points) and 19 s (bands at 145 k-points) on 16 vCPUs (AMD EPYC).", "r²SCAN+SOC single point with band energies (41 atoms, 36 k-points, with a search for the band edges over many further k-points): 1.8 min on 16 vCPUs (Intel Xeon).", "Together these used 48 vCPU-minutes.", "Of these, the runs added for a study of the band edges with spin–orbit coupling (methods run: r²SCAN, r²SCAN+SOC) used 44 vCPU-minutes.", "A calculation may also rest on runs that weren't added for it."]}}